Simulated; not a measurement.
{"formula": "Mg7Si4O14(OH)2", "space_group": "C2", "property": "the thermal expansion, the Grüneisen parameter, and the volume and bulk modulus when warm", "method": {"name": "quasi-harmonic phonons, starting from the crystal as relaxed in r²SCAN", "program": "The DFT code; the learned potential PET-OMAD; the learned potential PET-MAD; the learned potential PET-OMat", "settings": {"functional": "PBEsol", "axes": false}, "run_in": "PBEsol", "by_quantity": ["bulk modulus: PBEsol, Reuss's bound at 300 K, on the crystal relaxed again in that", "Grüneisen parameter: PBEsol, quasi-harmonic to first order, at 300 K, on the crystal relaxed again in that", "heat capacity: PBEsol, quasi-harmonic to first order, at constant pressure, with the electrons' part, if any, at 300 K, on the crystal relaxed again in that", "linear thermal expansion: PBEsol, quasi-harmonic to first order, at 300 K, on the crystal relaxed again in that; a mean over directions", "mean linear thermal expansion: PBEsol, quasi-harmonic to first order, on the crystal relaxed again in that; a mean over directions"], "in_general": "Phonons at a few wavevectors are calculated with the crystal pulled and pushed, after relaxing it in the chosen functional. Grüneisen's relation gives the expansion, at the volume of 0 K. Further anharmonicity and magnetic disorder are left out. For 50 simple crystals at 300 K, PBEsol and r²SCAN were typically 5–10% off measurement, and one time in ten a quarter off (Adachi, 2009; Corruccini and Gniewek, 1961; others). The DFT code gives the forces and stresses. Our own scripts take the compliance and the phonons by finite differences, and sum over the modes. Learned potentials, on structures that they relaxed, usually guide the choice of wavevectors and swelling.", "caveats": ["Learned potentials only chose its wavevectors and screened its stability.", "This first-order formula was chosen here over the full quasi-harmonic one because it matched measured expansions better, and this crystal may have been among those compared.", "Real hydrous wadsleyite has its Mg vacancies mostly on one site, at random, with H on the O beside them. This is an ordered model of it."]}, "caution": "Some of these results are doubtful; see the notes after them.", "values": {"mean_linear_thermal_expansion_at_300_K_by_PBEsol_in_10⁻⁶/K": 9.1, "mean_linear_thermal_expansion_from_300_to_1000_K_by_PBEsol_in_10⁻⁶/K": 11.3, "mean_Grüneisen_parameter_at_300_K_by_PBEsol": 1.26, "thermal_pressure_coefficient_at_300_K_by_PBEsol_in_MPa/K": 3.6, "Reuss_bulk_modulus_at_300_K_by_PBEsol_in_GPa": "130.4 (and 138.7 at 0 K without vibrations)", "heat_capacity_at_constant_pressure_at_300_K_by_PBEsol_in_J/(K·mol_of_atoms)": 16.4, "volume_at_300_K_with_vibrations_by_PBEsol_in_Å³_per_atom": "9.48 (and 9.34 without them)", "mean_linear_thermal_expansion_at_300_K_in_the_full_quasi-harmonic_approximation_by_PBEsol_in_10⁻⁶/K": 9.4, "share_of_the_positive_part_of_the_expansion_at_300_K_that_modes_with_a_negative_Grüneisen_parameter_cancel_by_PBEsol_in_%": 0}, "structure": {"cell": {"a": 10.192, "b": 11.598, "c": 5.668, "beta": 126.4}, "sites": [["Mg", "2a", 0, 0, 0], ["Mg", "2a", 0, 0.269, 0], ["Mg", "2b", 0, -0.0079, 0.5], ["Mg", "4c", 0.2211, 0.6344, 0.98], ["Mg", "4c", 0.2279, 0.3785, -0.0504], ["H", "4c", 0.0669, 0.1689, 0.4108], ["Si", "4c", 0.1371, 0.5054, 0.382], ["Si", "4c", 0.1341, 0.7612, 0.3888], ["O", "4c", 0.0106, 0.4004, 0.2515], ["O", "4c", 0.0044, 0.869, 0.2533], ["O", "4c", 0.0184, 0.1287, 0.7683], ["O", "4c", 0.0346, 0.6329, 0.2873], ["O", "4c", 0.2489, 0.5073, 0.2595], ["O", "4c", 0.2511, 0.509, 0.7432], ["O", "4c", 0.2414, 0.7544, 0.2642], ["O", "4c", 0.2475, 0.7599, 0.7493]], "relaxed_in": "r²SCAN", "starting_structure": "a guess, made by putting two H in place of one Mg in eight in wadsleyite from the Crystallography Open Database"}, "notes_on_the_results": {"notes": ["Thermal expansion, quasi-harmonic to first order, in the DFT code with PBEsol, after relaxing the crystal again in that method, to 9.34 Å³ per atom. The phonons are frozen waves at one special wavevector, in a supercell of 58 atoms, with the crystal pulled and pushed by up to 0.8%. The wavevectors were chosen by the learned potentials PET-OMAD and PET-MAD, which give 9.3 and 9.0 × 10⁻⁶/K for the mean coefficient, on structures that the potentials relaxed and DFT didn't. In our tests on smaller cells such a set typically missed a denser one's mean coefficient by 1%, and one time in ten by 4%.", "At 300 K the mean linear coefficient is 9.1 × 10⁻⁶/K. The mean coefficient is 2.7 at 100 K, 6.8 at 200 K, 10.3 at 400 K, 11.0 at 500 K, 11.7 at 700 K, 12.1 at 1000 K and 12.3 at 1300 K, and averages 11.3 from 300 to 1000 K. The modes and the stiffness are kept as at 0 K, so a real crystal's coefficient usually rises further when hot.", "At 300 K the coefficient is the mean Grüneisen parameter, 1.26, times the heat capacity, 2.86 J/(K cm³), over three times the bulk modulus, 132.7 GPa by Reuss's bound, all at the volume that zero-point motion gives at 0 K. The first two multiply to the thermal pressure coefficient, by which the pressure rises at fixed volume: 3.60 MPa/K. The full quasi-harmonic approximation, which lets the crystal soften as it swells and here, as a simplification, takes each frequency as a straight line in the strain, gives 9.4 × 10⁻⁶/K, and in insulators tends to overshoot.", "The lowest third of the modes, at 238 cm⁻¹ on average and with 48% of their kinetic energy on O, have a Grüneisen parameter of 1.38, and add 4.5 × 10⁻⁶/K to the mean coefficient. For the middle third (414 cm⁻¹, 62% on O) those are 1.33 and 3.5, and for the highest (957 cm⁻¹, 56% on O) 0.81 and 1.0. In our test, a finer set of wavevectors typically moved such a parameter by under 0.1, but by up to 0.4, and a frequency by up to 6%. Modes with a negative Grüneisen parameter cancel under 1% of what the rest adds.", "Zero-point motion changes the static crystal's volume by +1.04%, and warming to 300 K by a further +0.42%, which makes 9.48 Å³ per atom. That takes the bulk modulus from the static crystal's 138.7 GPa to 130.4. The heat capacity at 300 K is 16.3 J/(K·mol of atoms) at constant volume, and 16.4 at constant pressure.", "The calculated modes' frequencies follow, in cm⁻¹ at the volume of 0 K, with each one's Grüneisen parameter under an even pressure in brackets. At the zone-boundary point q = (1, 0, 0) ≡ (0, 1, 0): 118 (1.68), 131 (1.60), 135 (1.84), 153 (1.21), 158 (1.30), 162 (1.33), 181 (0.79), 196 (0.65), 201 (2.14), 209 (1.10), 220 (1.45), 229 (1.98), 234 (1.20), 239 (0.51), 240 (1.26), 251 (1.03), 253 (1.15), 262 (1.56), 266 (1.51), 279 (1.72), 284 (1.02), 296 (1.74), 299 (1.68), 300 (1.11), 310 (1.51), 314 (1.27), 316 (1.18), 323 (2.07), 329 (1.33), 331 (1.68), 336 (1.80), 338 (1.71), 340 (1.63), 351 (1.30), 353 (1.62), 363 (1.34), 370 (1.26), 377 (1.38), 380 (1.16), 384 (1.36), 392 (1.47), 399 (1.43), 399 (1.33), 411 (1.38), 413 (1.46), 414 (1.67), 426 (1.56), 428 (1.10), 448 (0.95), 451 (1.05), 455 (1.41), 471 (1.00), 479 (1.03), 486 (0.97), 492 (0.98), 498 (1.18), 509 (0.93), 522 (0.78), 526 (0.94), 528 (0.79), 535 (0.71), 560 (0.60), 565 (0.77), 578 (0.61), 582 (0.80), 677 (0.80), 685 (0.93), 757 (1.12), 767 (0.90), 812 (0.80), 812 (0.92), 827 (0.78), 830 (0.80), 831 (0.82), 839 (0.75), 854 (0.77), 859 (0.94), 873 (0.88), 916 (0.63), 922 (0.82), 930 (0.66), 980 (0.81), 1017 (0.74), 1045 (0.95), 1112 (0.97), 3265 (−0.57), 3265 (−0.58). Here q is in the reciprocal axes of the conventional cell. After ≡ comes the shortest equivalent wavevector.", "In DFT the crystal is stable at the wavevectors that were calculated, near the volume that zero-point motion gives it, and hasn't been tested elsewhere. It is stable throughout the zone in the learned potentials PET-OMAD, PET-MAD and PET-OMat, on structures that the potentials relaxed and DFT didn't. Left out are defects, melting and other changes of phase, and any anharmonicity beyond the modes' shift with strain."], "on_the_method": {"caveats": ["The wavevectors were chosen by the learned potentials PET-OMAD and PET-MAD, which give 9.3 and 9.0 × 10⁻⁶/K for the mean coefficient, on structures that the potentials relaxed and DFT didn't. In our tests on smaller cells such a set typically missed a denser one's mean coefficient by 1%, and one time in ten by 4%.", "For the middle third (414 cm⁻¹, 62% on O) those are 1.33 and 3.5, and for the highest (957 cm⁻¹, 56% on O) 0.81 and 1.0. In our test, a finer set of wavevectors typically moved such a parameter by under 0.1, but by up to 0.4, and a frequency by up to 6%."]}}, "run_times": {"this_calculation": ["PBEsol single point, 95 runs (29 atoms): from 16 s (36 k-points) to 49 s (90 k-points) on 4 vCPUs (Intel Xeon), summing to 55 min.", "PBEsol single point, 93 runs: from 6 s to 32 s (both of those: 58 atoms, 16 k-points) on 16 vCPUs, summing to 17 min.", "PBEsol relaxation (29 atoms, 36 k-points, 5 steps): 6 s on 16 vCPUs (AMD EPYC).", "The learned potential PET-OMAD, relaxation, and quasi-harmonic phonons in supercells (29-atom unit cell): 6.8 min on 4 vCPUs (AMD EPYC).", "The learned potential PET-MAD, relaxation, and quasi-harmonic phonons in supercells (29-atom unit cell): 7.7 min on 4 vCPUs (AMD EPYC).", "The learned potential PET-OMat, relaxation, and quasi-harmonic phonons in supercells (29-atom unit cell): 6.8 min on 4 vCPUs (AMD EPYC).", "Together these used 9.8 vCPU-hours."]}}